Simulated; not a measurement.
{"formula": "Sr2CdUS5", "space_group": "Cmc2_1", "property": "electric field gradients and quadrupole couplings", "method": {"name": "r²SCAN+rVV10", "program": "dft", "known_error": "In our tests on 74 crystals, none a known magnet or with a U, 83 quadrupole couplings lay typically 10% from the measured ones, but small ones can be far off, and in four salts with nearly degenerate d orbitals Fe's Mössbauer splittings were mostly 1.6 to 3 times too large."}, "notes": ["The gradients are for atoms at rest. Vzz is the tensor's principal value of largest size. A coupling is the size of eQVzz/h, for the isotope's tabulated quadrupole moment Q (Stone, IAEA, INDC(NDS)-0833, 2021). A site's number counts its element's sites in the structure's order.", "Spin–orbit coupling is left out, which can move the gradients at and beside U. In our tests it moved some heavy elements' by next to nothing, and Bi's in Bi₂Se₃ by over half.", "The gradients are those of the magnetic state, whose order, uneven filling of the orbitals or slight distortion can give a site a gradient or an asymmetry that the structure's symmetry forbids. Where it makes a site's atoms differ, the largest is given. An NQR line leaves out the hyperfine field of that order, which would split it.", "The remaining notes are on the crystal's structure and ground state.", "A partly filled 5f shell has several states in r²SCAN, and a calculation can end in one that is up to 0.1 eV per atom above the lowest, with another gap and another ranking of the magnetic orders.", "The ground state's moments on uranium are the spins alone, without the orbital moments that spin–orbit coupling brings. The real moments on uranium, and their order, may be quite different, or they may vanish.", "r²SCAN puts the filled 5f levels of uranium too high and the empty ones too low, so the real gap may be much wider than r²SCAN's.", "r²SCAN+rVV10 can choose the wrong magnetic order, or give one to a crystal that really has none."], "caution": "Some of these results are doubtful; see the notes after them.", "structure": {"cell": {"a": 4.101, "b": 17.154, "c": 12.559}, "sites": [["Sr", "4a", 0, 0.1057, 0], ["Sr", "4a", 0, 0.1275, 0.3782], ["Cd", "4a", 0, 0.4653, 0.2303], ["U", "4a", 0, 0.2111, 0.6705], ["S", "4a", 0, 0.0582, 0.6217], ["S", "4a", 0, 0.2827, 0.0265], ["S", "4a", 0, 0.305, 0.3143], ["S", "4a", 0, 0.3653, 0.6836], ["S", "4a", 0, 0.4955, 0.9165]], "relaxed_in": "r²SCAN+rVV10", "starting_structure": "a calculated one from the Alexandria database"}, "values": {"sites": {"Sr1": {"Vzz_1e21_V_per_m2": -4.88, "asymmetry": 0.99, "isotope": "87Sr", "quadrupole_coupling_size_MHz": 36.0, "highest_NQR_line_MHz": 5.49}, "Sr2": {"Vzz_1e21_V_per_m2": 3.34, "asymmetry": 0.35, "isotope": "87Sr", "quadrupole_coupling_size_MHz": 24.6, "highest_NQR_line_MHz": 4.06}, "Cd": {"Vzz_1e21_V_per_m2": 16.1, "asymmetry": 0.59}, "U": {"Vzz_1e21_V_per_m2": null}, "S1": {"Vzz_1e21_V_per_m2": -5.05, "asymmetry": 0.52, "Vzz_axis": "towards a neighbouring U", "isotope": "33S", "quadrupole_coupling_size_MHz": 8.48, "highest_NQR_line_MHz": 4.43}, "S2": {"Vzz_1e21_V_per_m2": -1.61, "asymmetry": 0.17, "Vzz_axis": "at 68° to its shortest bond (to U)", "isotope": "33S", "quadrupole_coupling_size_MHz": 2.7, "highest_NQR_line_MHz": 1.36}, "S3": {"Vzz_1e21_V_per_m2": 1.82, "asymmetry": 0.23, "Vzz_axis": "towards a neighbouring Cd", "isotope": "33S", "quadrupole_coupling_size_MHz": 3.05, "highest_NQR_line_MHz": 1.54}, "S4": {"Vzz_1e21_V_per_m2": 1.26, "asymmetry": 0.36, "Vzz_axis": "at 86° to its shortest bond (to U)", "isotope": "33S", "quadrupole_coupling_size_MHz": 2.11, "highest_NQR_line_MHz": 1.08}, "S5": {"Vzz_1e21_V_per_m2": 6.95, "asymmetry": 0.0, "Vzz_axis": "towards a neighbouring Cd", "isotope": "33S", "quadrupole_coupling_size_MHz": 11.7, "highest_NQR_line_MHz": 5.83}}}, "ground_state": {"method": "r²SCAN+rVV10", "program": "dft", "energy_above_hull_meV_per_atom": 31, "magnetic_order": "ferromagnetic"}, "notes_on_the_results": {"notes": ["In 10²¹ V/m², Vzz comes out as −6.41 (asymmetry 0.95) at U. That isn't given as a value, since the f shell may be partly filled, and this calculation can't be relied on for which of its orbitals are filled.", "By Löwdin's projections, S1's p orbital along the axis of Vzz holds 1.61 electrons, and the two across it 1.61 each on average; S3's p orbital along the axis of Vzz holds 1.59 electrons, and the two across it 1.55 each on average; S5's p orbital along the axis of Vzz holds 1.57 electrons, and the two across it 1.67 each on average. These counts move charge from anions to cations, so they compare only between sites with like neighbours, and to about 0.03 electron. In our tests an imbalance of under 0.2 electron followed the gradient poorly.", "Where the asymmetry is near 1, Vzz's sign and axis say little.", "The remaining notes are on the crystal's structure and ground state.", "The gap depends on the magnetic order: on the k-points of the final runs in r²SCAN+rVV10, an order with opposed spins at +10.8 meV per U has a gap about 0.5 eV wider than the given order's."]}, "run_times": {"this_property": ["r²SCAN+rVV10 single point with electric field gradients (18 atoms, 144 k-points, spin-polarised): 8.5 min on 16 vCPUs (Intel Xeon).", "r²SCAN+rVV10 single point (18 atoms, 144 k-points, spin-polarised): 5.8 min on 16 vCPUs (Intel Xeon).", "Together these used 3.8 vCPU-hours."]}}